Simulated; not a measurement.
{"formula": "PbCuScS3", "space_group": "Cmcm", "property": "refractive index and optical absorption", "method": {"name": "r²SCAN with spin–orbit coupling, by independent particles, with the shift that would give HSE06's gap without the coupling, and without excitons, local fields or phonons", "program": "dft", "known_error": "In our tests it missed 15 measured gaps of compounds of Tl, Pb or Bi by 0.4 eV on average, mostly too low, and eight refractive indices were 4% too high."}, "notes": ["Each transition is smeared by 0.1 eV, which limits how well an onset is placed.", "The remaining notes are on the crystal's structure and ground state.", "r²SCAN puts Cu's and Ag's filled d levels too high, so such a compound's gap is typically 0.6 to 1.1 eV too narrow, and can close.", "With spin–orbit coupling a gap in r²SCAN is usually too narrow, so it needn't be nearer the real one than the gap without."], "values": {"refractive_index_at_long_wavelengths": 3.08, "electronic_permittivity": 9.5, "refractive_index_at_589_nm": 3.58, "refractive_index_at_589_nm_by_polarisation": {"along a": 3.63, "along b": 3.53, "along c": 3.58}, "birefringence_at_long_wavelengths": 0.067, "birefringence_at_589_nm": 0.098, "abbe_number": null, "onset_of_direct_absorption_at_1_per_μm_eV": 2.37, "onset_above_band_gap_eV": 0.58, "onset_of_direct_absorption_at_10_per_μm_eV": 2.63, "direct_absorption_at_589_nm_per_μm": 0, "efficiency_of_an_ideal_solar_cell_0.5_μm_thick_by_direct_absorption_percent": 10.7}, "structure": {"cell": {"a": 3.802, "b": 12.921, "c": 9.754}, "sites": [["Pb", "4c", 0, 0.25, 0.25], ["Cu", "4c", 0, 0.5322, 0.25], ["Sc", "4a", 0, 0, 0], ["S", "4c", 0, 0.9276, 0.25], ["S", "8f", 0, 0.3674, 0.5572]], "relaxed_in": "r²SCAN", "starting_structure": "a calculated one, made by putting other elements into a structure from the Materials Project or the Crystallography Open Database and relaxing it with the learned potential PET-OMat"}, "ground_state": {"method": "r²SCAN", "program": "dft", "energy_above_hull_meV_per_atom": 0, "magnetic_order": "none"}, "notes_on_the_results": {"notes": ["Every transition is moved up by 0.77 eV, which without the coupling would make the least direct gap 2.36 eV, as in HSE06. The coupling narrows r²SCAN's least direct gap by 0.02 eV, to 1.57 eV, which the shift makes 2.33 eV. It narrows r²SCAN's band gap by 0.26 eV, and the same change turns the 2.05 eV in HSE06 into 1.79 eV.", "Some polarisation reaches 1 per μm at 2.33 eV, and at 2.43 eV all of them do, a spread of 0.10 eV. By axis, it is first reached at 2.33 eV along a, 2.43 eV along b and 2.41 eV along c.", "Up to 9 eV, the mean ε₂, smoothed by 0.1 eV, has peaks of 15 at 3.7 eV and 12 at 5.0 eV.", "The mean index rises by 0.7740 from 656 to 486 nm, for an Abbe number of 3.3, which doesn't count, since the crystal absorbs at or near those wavelengths.", "Sunlight (AM1.5G) offers 19.9 mA/cm² above the band gap of 1.79 eV, of which a film 500 nm thick on a mirror, with no reflection at its front, absorbs 7.9 by direct transitions. With only the radiative loss of a perfect absorber with that gap, a film's efficiency would be 10.7%. With so indirect a gap a real film also absorbs with a phonon's help, as silicon does, and could be far more efficient.", "Without the coupling, by the same functional and shift, absorption would reach 1 per μm at 2.48 eV, which is 0.43 eV above its band gap of 2.05 eV; the spread between polarisations would be 0.34 eV; the index at 589 nm would be 3.34; a film's efficiency would be 10.5%."]}, "run_times": {"this_property": ["r²SCAN single point, 2 runs (12 atoms): 10 s (48 k-points) and 20 s (160 k-points) on 4 vCPUs (Intel Xeon).", "HSE06 single point with band energies (12 atoms, 96 k-points, bands at 1 k-point): 19 s on 16 vCPUs (AMD EPYC).", "r²SCAN+SOC single point with band energies (12 atoms, 48 k-points, with a search for the band edges over many further k-points): 14 s on 16 vCPUs (Intel Xeon).", "r²SCAN+SOC single point with independent-particle optics (12 atoms, 108 k-points, 2,916-point k-mesh for the optics, 238 bands): 16 min on 16 vCPUs (Intel Xeon).", "r²SCAN single point with independent-particle optics (12 atoms, 108 k-points, 2,916-point k-mesh for the optics, 119 bands): 76 s on 16 vCPUs (Intel Xeon).", "r²SCAN single point with independent-particle optics (12 atoms, 80 k-points, 40-point k-mesh for the optics, 119 bands, k·p interpolation between the k-points): 59 s on 4 vCPUs (Intel Xeon).", "Together these used 5.0 vCPU-hours."]}}